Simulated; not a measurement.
{"material": "4 layers of MoS₂, stacked as AbA BcB CaC AbA", "series": ["4 layers of MoS₂: the stacking changes", "MoS₂ in rhombohedral (ABC) stacking: the number of layers changes"], "method": "Plane-wave PAW DFT in VASP, with static nuclei and a dipole correction, for a free-standing stack. It's relaxed in r²SCAN+rVV10 at 380 eV and 12×12 k-points, and again in each of rev-vdW-DF2, optB86b-vdW and LDA, on that method's own lattice. The lattice is the lone layer's. HSE06-D3(BJ) gives single points on the r²SCAN+rVV10 structures, at 350 eV and 6×6 k-points. Levels are generalised Kohn–Sham ones, on the mesh and the lines of symmetry, or for HSE06 on its mesh and at the main method's edges and valleys. Spin–orbit coupling is left out unless it's named, and starts with spin were tried in r²SCAN+rVV10. Each layer's type of structure is assumed, and it may never have been made in that form. The stacking is chosen, and keeps its threefold symmetry. It needn't be the lowest. The FFT grids are set by hand, so that compared runs share them, and VASP warns wherever one is under its accurate size.", "definitions": "A stacking's letters are its planes' sites from the bottom, with capitals for the anions and a space between layers. Two layers are parallel if the sites run the same way from the first plane of each to its second. The binding energy is against the layers alone on the same lattice, per area of one interface, and a spacing is between the facing planes of atoms. The potential's step is the electrostatic potential in the vacuum above less that below, and so is positive where the dipole points up. An electron's vacuum level is that much higher below than above. The polarisation is the dipole per area, which is ε₀ times the step. The moved electrons are those that cross the middle of a gap as the layers are put together.", "known_errors": ["Against measurements, r²SCAN+rVV10's mean absolute error, as a share of their mean, is 16% for the steps of BN's and four dichalcogenides' parallel stacks of 2 to 6 layers (chiefly Wang et al., arXiv:2108.07659, and Cao et al., arXiv:2407.20303; 14 values, mostly too low; 18% in changes between like cases, with 13 of 16 the right way; mark met); 0.3% for hexagonal layers' lattice constants, against their bulk crystals' (11 values, mostly too high; 2.2% in changes between like cases, with 53 of 53 the right way; mark met); 1.6% for the distances between layers' middles, against their bulk crystals' (13 values, mostly too high; 3.4% in changes between like cases, with 67 of 67 the right way; mark met). The marks are our own, and were set beforehand.", "r²SCAN+rVV10's steps are 10% off measured ones in bilayers and 20% in thicker stacks, for BN and dichalcogenides. It puts MoS₂'s above those of WS₂, MoSe₂ and WSe₂, where the one study of all four puts it lowest.", "The LDA has no long-range dispersion. Its binding energies in an early sample of bilayers differ from r²SCAN+rVV10's by 34% (144 cases, mostly below, and 50% at worst).", "Band edges and gaps weren't checked against measurements. These methods' gaps, HSE06's included, are usually under a free layer's quasiparticle gap."], "layers": [{"layer": "MoS₂", "structure": "trigonal prismatic (H)", "r²SCAN+rVV10": {"own_lattice_constant_A": 3.171, "strain_percent": 0.0, "size_of_its_own_step_V": 0.0}}], "each_layer_against_the_one_below": ["parallel", "parallel", "parallel"], "lattice_constant_A": {"r²SCAN+rVV10": 3.171, "rev-vdW-DF2": 3.163, "optB86b-vdW": 3.161, "LDA": 3.12}, "binding_energy_meV_per_A2": {"r²SCAN+rVV10": 22.05, "LDA": 12.64}, "spacings_from_the_bottom_A": {"r²SCAN+rVV10": [3.102, 3.094, 3.102], "rev-vdW-DF2": [3.018, 3.017, 3.019], "optB86b-vdW": [3.036, 3.035, 3.036], "LDA": [2.89, 2.895, 2.891]}, "potential's_step_mV": {"r²SCAN+rVV10": -166.9, "rev-vdW-DF2": -189.2, "optB86b-vdW": -178.0, "LDA": -250.9, "HSE06-D3(BJ)": -152.8}, "methods_agree_on_its_sign": "yes", "polarisation_pC_per_m": {"r²SCAN+rVV10": -1.478, "rev-vdW-DF2": -1.675, "optB86b-vdW": -1.576, "LDA": -2.222, "HSE06-D3(BJ)": -1.353}, "rise_of_the_mean_potential_at_the_atoms_from_each_layer_to_the_next_mV": {"r²SCAN+rVV10": [-46.9, -56.2, -62.4], "rev-vdW-DF2": [-52.9, -63.1, -71.3], "rev-vdW-DF2 with spin–orbit coupling": [-52.8, -63.1, -71.2], "optB86b-vdW": [-50.3, -59.4, -66.6], "LDA": [-68.5, -83.1, -96.4], "HSE06": [-43.3, -51.4, -57.1]}, "electrons_moved_up_across_each_gap_1e12_per_cm2": {"r²SCAN+rVV10": [1.68, 1.76, 1.78]}, "gap_eV": {"r²SCAN+rVV10": 1.061, "rev-vdW-DF2": 0.966, "rev-vdW-DF2 with spin–orbit coupling": 0.937, "optB86b-vdW": 1.0, "LDA": 0.82, "HSE06": 1.478}, "valence_and_conduction_edges_against_the_vacuum_above_eV": {"r²SCAN+rVV10": [-5.611, -4.55], "rev-vdW-DF2": [-5.626, -4.66], "rev-vdW-DF2 with spin–orbit coupling": [-5.623, -4.686], "optB86b-vdW": [-5.595, -4.595], "LDA": [-5.537, -4.717], "HSE06": [-5.841, -4.363]}, "their_places": {"r²SCAN+rVV10": ["Γ, with 5%, 28%, 48% and 19% on the layers from the bottom", "K, with 100%, 0%, 0% and 0% on the layers from the bottom"], "rev-vdW-DF2 with spin–orbit coupling": ["Γ, with 4%, 26%, 50% and 20% on the layers from the bottom", "0.53 of the way from Γ to K, with 34%, 41%, 20% and 4% on the layers from the bottom"], "HSE06": ["Γ, with 5%, 30%, 48% and 17% on the layers from the bottom", "K, with 100%, 0%, 0% and 0% on the layers from the bottom"]}, "r²SCAN+rVV10_structure": {"cell_A": [[2.7463, -1.5856, 0.0], [2.7463, 1.5856, 0.0], [0.0, 0.0, 37.0]], "fractional_positions": {"S": "0.0000 0.0000 0.2059; 0.0000 0.0000 0.2901; 0.3333 0.3333 0.3740; 0.3333 0.3333 0.4582; 0.6667 0.6667 0.5418; 0.6667 0.6667 0.6261; 0.0000 0.0000 0.7099; 0.0000 0.0000 0.7941", "Mo": "0.3333 0.3333 0.2480; 0.6667 0.6667 0.4161; 0.0000 0.0000 0.5839; 0.3333 0.3333 0.7520"}}, "run_times": ["r²SCAN+rVV10 relaxation in VASP, 3 runs (3 atoms): 91 to 117 s each on 8 vCPUs (AMD EPYC).", "r²SCAN+rVV10 relaxation in VASP (12 atoms): 511 s on 16 vCPUs (AMD EPYC).", "r²SCAN+rVV10 single point and bands in VASP (12 atoms): 291 s on 32 vCPUs (AMD EPYC).", "rev-vdW-DF2 relaxation in VASP, 3 runs (3 to 12 atoms): 54 to 476 s each on 8 vCPUs (AMD EPYC).", "rev-vdW-DF2 single point and bands in VASP (12 atoms): 214 s on 16 vCPUs (AMD EPYC).", "rev-vdW-DF2 single point and bands with spin–orbit coupling in VASP (12 atoms): 791 s on 32 vCPUs (Intel Xeon).", "optB86b-vdW relaxation in VASP, 3 runs (3 to 12 atoms): 58 to 476 s each on 8 vCPUs (AMD EPYC).", "optB86b-vdW single point and bands in VASP (12 atoms): 161 s on 16 vCPUs (AMD EPYC).", "LDA relaxation in VASP, 3 runs (3 to 12 atoms): 29 to 455 s each on 8 vCPUs (AMD EPYC).", "LDA single point and bands in VASP (12 atoms): 104 s on 16 vCPUs (AMD EPYC).", "r²SCAN+rVV10 single points with spin in VASP (12 atoms): 811 s on 16 vCPUs (AMD EPYC).", "r²SCAN+rVV10 single points of the layers, together and alone, in VASP (12 atoms): 632 s on 16 vCPUs (AMD EPYC).", "HSE06-D3(BJ) single point in VASP (12 atoms): 1,649 s on 32 vCPUs (Intel Xeon)."]}